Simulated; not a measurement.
{"formula": "BaInSn", "space_group": "P3m1", "property": "plasma frequency and Fermi velocity", "method": {"name": "r²SCAN", "program": "The DFT code and BoltzTraP2 26.3.1", "known_error": "In our tests on 28 metals, its plasma frequencies missed the measured ones by 13% in the median and were mostly too high, most of all in the magnets Fe and FeSn, at 1.7 and 2.6 times the measured."}, "notes": ["BoltzTraP2 interpolated the bands from 238 irreducible k-points. The sums over the Fermi surface are at 300 K, without spin–orbit coupling. The plasma frequency is Drude's, unscreened. All electrons are taken to have one mean free path λ, which isn't calculated. Correlations that make electrons heavier are left out."], "caution": "The crystal's structure or ground state is in some doubt; see the notes after the results.", "values": {"plasma_frequency_eV": 3.17, "rms_fermi_velocity_1e5_m_per_s": 5.73, "resistivity_times_mean_free_path_1e-16_ohm_m2": 28.7, "lowest_plasma_frequency_eV": 3.14, "highest_plasma_frequency_eV": 3.21, "resistivity_times_mean_free_path_along_best_axis_1e-16_ohm_m2": 27.7, "resistivity_times_mean_free_path_along_worst_axis_1e-16_ohm_m2": 29.2}, "structure": {"cell": {"a": 4.837, "c": 5.271}, "sites": [["Ba", "1a", 0, 0, 0], ["In", "1b", "1/3", "2/3", 0.4297], ["Sn", "1c", "2/3", "1/3", 0.5637]], "relaxed_in": "r²SCAN", "starting_structure": "a calculated one from the Alexandria database"}, "ground_state": {"method": "r²SCAN", "program": "dft", "energy_above_hull_meV_per_atom": 28, "magnetic_order": "none"}, "notes_on_the_results": {"notes": ["The plasma frequency is 3.14 eV in the ab plane and 3.21 along c, with a root mean square of 3.17. On their own k-mesh, these sums have 0.42 states per eV and atom at the Fermi level.", "The resistivity times λ is 29.2 × 10⁻¹⁶ Ω m² in the ab plane and 27.7 along c, with a harmonic mean of 28.7.", "The remaining notes are on the crystal's structure and ground state.", "The crystal lies 28 meV per atom above another structure of this formula, one from OQMD in space group P6_3/mmc."]}, "run_times": {"this_property": ["r²SCAN single point with band energies, 3 runs (3 atoms, 486 k-points): from 20 s (bands at 238 k-points) to 21 s (bands at 320 k-points) on 4 vCPUs (Intel Xeon), summing to 62 s.", "BoltzTraP2, band interpolation and Boltzmann transport, 2 runs (3 atoms, 4 bands): 4 s (238 irreducible k-points) and 5 s (102 irreducible k-points) on 4 vCPUs (AMD EPYC).", "Together these used 4.7 vCPU-minutes."]}}